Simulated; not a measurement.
{"formula": "MgSe", "space_group": "P6_3mc", "property": "point defect", "of": {"defect": "Cu on Mg's site"}, "method": {"name": "r²SCAN+rVV10 supercell at one k-point, searched from several starting structures in PBEsol, corrected for its size, and set against HSE06's band edges", "program": "VASP 6.6.1, with our DFT code for the band edges and the permittivity, and pydefect 0.10.1 for the correction", "known_error": "Twenty-four acceptors' levels were 0.26 eV from measured ones on average, and mostly too deep; formation energies were 0.5 eV off for Schottky and Frenkel pairs, nearly all in halides, and a like calculation of neutral oxygen vacancies was 0.8 eV off."}, "notes": ["Charges from +3 to −3 were calculated, in a supercell of 48 atoms whose images lie 10.8 Å apart. There, at one mean-value k-point, away from Γ, VASP relaxed 20 defect structures with PBEsol, and then, with r²SCAN+rVV10, the best at each charge that the defect held. A relaxation stops, often at its first step in the second functional, once it is predicted to gain under 4 meV more in the first or 8 meV in the second, and that gain is counted. One that runs out of steps may have up to 50 meV left. The size correction (after Kumagai and Oba) uses a static permittivity of 6.5 to 7.0 by axis.", "Each charge's spin was chosen in PBEsol, at a k-point that splits degenerate levels, so a higher one may be the true one. Only the nearest neighbours are listed, so longer bonds may be left out.", "The remaining notes are on the crystal's structure and ground state.", "A real form can lie above another if it is made at high pressure or temperature. DFT can also misrank two forms, as r²SCAN puts rutile above anatase, and hcp Co above bcc.", "The gap in r²SCAN+rVV10 is typically 20 to 30% too narrow, by our tests."], "caution": "Some of these results are doubtful; see the notes after them.", "values": {"stable_charges": null, "transition_levels": null, "formation_energy_with_fermi_level_at_valence_band_top_eV": null, "formation_energy_with_fermi_level_in_mid_gap_eV": null}, "structure": {"cell": {"a": 4.208, "c": 6.791}, "sites": [["Mg", "2b", "1/3", "2/3", 0], ["Se", "2b", "1/3", "2/3", 0.3787]], "relaxed_in": "r²SCAN+rVV10", "starting_structure": "a calculated one from the Materials Project"}, "ground_state": {"method": "r²SCAN+rVV10", "program": "our DFT code", "energy_above_hull_meV_per_atom": 19, "magnetic_order": "none"}, "notes_on_the_results": {"notes": ["The band edges are HSE06's, by our DFT code, 3.7 eV apart. Aligned by the mean electrostatic potential, HSE06's valence-band top lies 0.33 eV below r²SCAN+rVV10's, and its conduction-band bottom 0.03 eV above r²SCAN+rVV10's, whose gap is 3.32 eV with the supercell's settings. Unless it is said below, a deep level stays put while those edges move, so its depth changes by that edge's shift.", "The defect's levels aren't settled, since at a charge of +3 the whole cell rearranged. Started from the same rearrangement, the perfect supercell gains nothing that matters in PBEsol, so the rearrangement is the defect's own, and reaches too far for this cell.", "The study goes on without counting those runs of the defect, so none of the numbers below is settled. As the Fermi level rises through the gap, the defect's charge goes from +1 to 0, then −1. (+1/0) lies 0.44 eV above the valence-band top and 3.24 eV below the conduction-band bottom. (0/−1) lies 1.56 eV above the valence-band top and 2.12 eV below the conduction-band bottom. A missing state could only deepen the acceptor level.", "At a charge of −1, it has 4 Se at 2.46 Å, where Mg had 4 Se at 2.57 Å. At a charge of 0, with one unpaired electron and 55% of the atoms' spin on one Cu, it has 4 Se at 2.45 Å, where Mg had 4 Se at 2.57 Å. At a charge of +1, with two unpaired electrons and 36% of the atoms' spin on one Cu, it has 4 Se at 2.42 Å, where Mg had 4 Se at 2.57 Å.", "Formation energy, not settled: 0.71 eV with the Fermi level in mid-gap (0.54 eV at the valence-band top and −1.13 eV at the conduction-band bottom), under the conditions of growth that favour the defect most, with chemical potentials, counted from the elements at 0 K, of −0.16 eV for Cu and −2.69 eV for Mg, in equilibrium with solid CuSe from our own calculations. Where the energy is below zero, the defect would form until it had moved the Fermi level.", "At a charge of 0 the defect can capture an electron from the conduction-band bottom, which frees 2.12 eV. Its luminescence isn't settled, since its levels aren't, so these numbers are only for information. The atoms then move, by 2.0 amu^½ Å in mass-weighted distance, and give 0.30 eV to phonons, so the emission peaks at 1.82 eV. Of that relaxation, 0.14 eV is the correction for the cell's size, mostly for the ions' polarisation beyond it. The motion and its forces are only those within the cell. By the forces that set off that motion, the phonons' mean energy is 34 meV, and so the Huang–Rhys factor is 8.7. That makes the band 0.24 eV wide at half its height in the cold, and 0.31 eV at 300 K. The two states' parabolas cross 2.8 eV up, which is the classical barrier to capture without light. Any error in HSE06's gap passes into these energies.", "At a charge of +3 at least one starting structure didn't settle, or rearranged the whole cell, and is left out. Where Cu has a partly filled d or f shell, its levels are less sure, since r²SCAN misplaces such a shell.", "These further numbers aren't settled. Another state at a charge of +3 isn't counted, since the whole cell rearranged. If it is counted, then by r²SCAN+rVV10's own states, at +3, +2, +1, 0 and −1, the uncounted state at a charge of +3 misses being stable by 0.62 eV.", "The remaining notes are on the crystal's structure and ground state.", "The crystal lies 19 meV per atom above another structure of this formula, a measured one (COD 9008673) in space group Fm-3m."]}, "run_times": {"this_property": ["Our DFT code, r²SCAN single point, 2 runs (4 atoms): 3 s (144 k-points) and 4 s (486 k-points) on 4 vCPUs (AMD EPYC).", "Our DFT code, r²SCAN single point with band energies, 3 runs (4 atoms): from 2 s (144 k-points, bands at 3 k-points) to 5 s (144 k-points, bands at 64 k-points) on 4 vCPUs (AMD EPYC), summing to 10 s.", "Our DFT code, HSE06 single point with band energies (4 atoms, 75 k-points, bands at 1 k-point): 11 s on 16 vCPUs (Intel Xeon).", "Our DFT code, r²SCAN DFPT Γ-point phonons, permittivity and Born charges with their ground state (4 atoms, 144 k-points, 144-point k-mesh for the field's response in a reduced basis): 48 s on 4 vCPUs (AMD EPYC).", "pydefect, finite-size charge corrections, 25 runs: 2 to 3 s each on 4 vCPUs, summing to 54 s.", "Its runs, timed or not, include those on the perfect crystal, and any on an element, but not those behind its hull of competing phases."]}}